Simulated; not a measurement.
{"material": "amorphous SrTiO₃", "defect": "interstitial Cl", "method": "These results are calculated by density functional theory, in the hybrid HSE06 unless a key names another functional. The film is modelled by 6 periodic cells, with no surface, which were chosen from 8 for a low energy and a wide gap. First the learned potential PET-MAD-S 1.6 quenched them from the melt at about 60 K/ps, with springs to keep hot anions from pairing. r²SCAN then aged each by keeping whichever of over 100 local disturbances lowered it, and r²SCAN+rVV10 relaxed it to zero stress. Plain r²SCAN then relaxed its atoms once more. Each site is a random hollow of a cell. The film only relaxes about the defect, and isn't melted or annealed with it, so an impurity that was there during growth may be bonded otherwise. The search can move the defect by a bond or more, and to another place at each charge. Our plane-wave PAW DFT code relaxed each charge at fixed volume and spin, first in r²SCAN (500 eV) from distorted starts and from the neighbouring charges' structures, and then in HSE06 (450 eV) from the best of those, at Γ. Spin–orbit coupling and zero-point motion are left out. Charged cells have Kumagai and Oba's correction, and vertical levels that of Gake et al., both in our own code, with the film's dielectric constants from perturbation theory in r²SCAN, at Γ in one to three of its cells.", "known_error": "In our tests, mostly on vacancies, H and main-group guests in oxides and nitrides, a site's thermodynamic level in HSE06 moved by 0.05 eV in VASP at the same structures (root mean square), by 0.2 in a cell four times as large, and by 0.2 with 60% more starts, which moved a mean of six sites by 0.1. Most hardly moved, and a few by 1 eV or more. Those starts moved HSE06's vertical levels by 0.4 eV, and formation energies in both HSE06 and r²SCAN by 0.2, apart from two sites in Si₃N₄. Where we compared them, HSE06's gaps of such cells lay from about 1.5 eV under measured ones (SiO₂ and AlN) to about 1 over (Nb₂O₅), so whether a level near an edge is in a real film's gap isn't settled.", "check_against_measurements": "In HSE06, eleven vertical levels in amorphous oxides were 0.9 eV from measured absorption, photoemission and detrapping energies (root mean square), which misses our bar of 0.6, though an absorption also has the attraction that these leave out. The error in a change was 1.2 eV, against 2.1 for predicting none. HSE06's thermodynamic levels in two silicate glasses failed against redox potentials in melts: under 80% of pairs were in order, and changes were worse than predicting none. A melt compensates each charge and these cells don't, and the errors follow the defect's charge, by about 1 eV for each unit.", "definitions": "A level is the Fermi level at which two relaxed charges are equal in energy, whatever barrier lies between them. A vertical level keeps the atoms of its first charge, and has no attraction between electron and hole. Each method's edges are its own highest filled and lowest empty levels of the same cell with nothing added. They can be tail states, and they and the film's own traps can lie on the miscoordinated atoms that a fast quench leaves. U is the level at which a charge gains an electron less that at which it loses one. It is given only at sites where every carrier is on or beside the defect, so its mean needn't be the difference of the mean levels. A carrier counts as spread if under about half of it lies in a sphere of 15 atoms' volume. So small a cell can't hold a shallow, hydrogen-like state. A state with no unpaired electron is spin-restricted. Each method has its own state of each charge, which is the lowest that it found, except that one with a spread carrier has to be 0.7 eV lower to count, and one with a carrier trapped elsewhere 0.5 eV. Charges that weren't tried can be lower, as the film itself can trap further carriers. A bond is any contact within 0.45 Å of the covalent radii's sum that no third atom bridges at over 80°. Formation energies have the Fermi level at the method's own valence edge, and exchange atoms with Cl₂ molecules. They leave out what the glass itself gained, where undoing the defect shows a gain. An atom's spin or share is that in its Voronoi cell.", "charges_tried": ["+1", "0", "−1"], "site": "5 of 6", "place_angstrom": [1.66, 0.21, 1.98], "the_host_cells_atoms_by_number_of_bonds_in_r2scan": {"O": {"3": 14, "4": 40, "5": 9}, "Sr": {"4": 1, "6": 6, "7": 7, "8": 6, "9": 1}, "Ti": {"4": 6, "5": 13, "6": 2}}, "structure_before_relaxing_made_from_the_r2scan_host": {"lattice_angstrom": [[11.443, -0.013, 0.258], [-0.013, 11.755, 0.072], [0.257, 0.072, 11.609]], "positions_angstrom": {"O1": [4.34, 10.7, 6.06], "O2": [10.45, 4.38, 7.24], "O3": [7.35, 6.31, 5.52], "O4": [7.65, 3.07, 11.07], "O5": [8.43, 11.63, 3.08], "O6": [7.94, 4.73, 8.48], "O7": [0.7, 8.06, 2.17], "O8": [5.87, 0.9, 9.44], "O9": [1.6, 5.86, 6.23], "O10": [5.64, 9.7, 1.68], "O11": [1.73, 10.76, 7.33], "O12": [8.86, 8.79, 3.14], "O13": [4.1, 3.38, 1.82], "O14": [6.1, 6.74, 1.42], "O15": [4.25, 10.27, 8.9], "O16": [2.01, 8.02, 4.52], "O17": [1.62, 9.99, 0.01], "O18": [11.07, 3.3, 2.22], "O19": [4.12, 8.38, 11.64], "O20": [3.61, 1.68, 7.8], "O21": [8.29, 1.1, 8.62], "O22": [6.29, 0.63, 0.4], "O23": [1.92, 2.21, 3.44], "O24": [10.92, 5.05, 10.88], "O25": [8.32, 4.06, 1.99], "O26": [9.1, 7.48, 9.55], "O27": [6.93, 8.7, 7.88], "O28": [6.78, 1.25, 5.83], "O29": [1.42, 7.29, 11.26], "O30": [10.83, 2.08, 9.35], "O31": [1.5, 4.2, 8.92], "O32": [3.28, 1.31, 10.6], "O33": [2.77, 9.96, 2.52], "O34": [6.41, 3.87, 4.33], "O35": [11.38, 11.18, 10.35], "O36": [10.83, 11.77, 7.63], "O37": [3.12, 6.99, 1.96], "O38": [9.72, 2.62, 4.62], "O39": [10.05, 9.52, 0.48], "O40": [3.29, 8.16, 7.22], "O41": [9.75, 6.94, 1.4], "O42": [9.05, 0.6, 10.99], "O43": [6.82, 9.38, 10.59], "O44": [9.16, 10.25, 9.05], "O45": [3.76, 3.14, 5.32], "O46": [4.75, 3.79, 9.49], "O47": [4.45, 5.95, 5.08], "O48": [1.23, 6.91, 8.7], "O49": [-0.01, 8.61, 6.85], "O50": [5.95, 3.65, 6.85], "O51": [1.03, 10.86, 4.77], "O52": [1.07, 2.55, 6.78], "O53": [9.89, 10.51, 5.44], "O54": [0.07, 0.87, 0.72], "O55": [2.14, 4.75, 11.5], "O56": [11.34, 10.33, 2.57], "O57": [6.95, 10.01, 5.02], "O58": [4.85, 1.55, 3.76], "O59": [4.7, 8.03, 3.62], "O60": [6.16, 5.99, 10.2], "O61": [2.41, 4.99, 3.53], "O62": [5.42, 6.05, 7.55], "O63": [10.15, 5.37, 3.9], "Sr64": [5.04, 10.84, 3.7], "Sr65": [5.62, 8.16, 5.9], "Sr66": [10.92, 0.76, 3.5], "Sr67": [7.92, 6.43, 3.09], "Sr68": [4.25, 5.22, 0.27], "Sr69": [1.53, 0.77, 8.87], "Sr70": [3.31, 4.34, 7.3], "Sr71": [9.17, 6.46, 7.28], "Sr72": [0.46, 4.13, 4.95], "Sr73": [6.42, 2.5, 1.97], "Sr74": [8.48, 2.77, 6.85], "Sr75": [2.6, 0.95, 5.59], "Sr76": [4.97, 7.93, 9.34], "Sr77": [6.53, 11.28, 7.51], "Sr78": [7.78, 10.48, 0.9], "Sr79": [8.44, 5.74, 11.17], "Sr80": [11.22, 8.72, 9.87], "Sr81": [4.69, 10.92, 11.26], "Sr82": [1.95, 2.4, 0.84], "Sr83": [0.48, 5.67, 1.74], "Sr84": [10.16, 2.73, 11.69], "Ti85": [7.4, 1.41, 10.54], "Ti86": [1.54, 7.42, 6.98], "Ti87": [4.41, 1.97, 9.35], "Ti88": [3.33, 3.31, 3.5], "Ti89": [9.64, 3.79, 3.23], "Ti90": [9.81, 0.26, 9.21], "Ti91": [7.98, 8.91, 9.33], "Ti92": [11.54, 3.4, 8.27], "Ti93": [1.34, 9.54, 3.39], "Ti94": [11.37, 10.42, 6.56], "Ti95": [3.36, 10.01, 7.39], "Ti96": [6.2, 4.89, 8.77], "Ti97": [5.63, 2.43, 5.22], "Ti98": [8.51, 10.29, 4.24], "Ti99": [2.12, 8.31, 0.69], "Ti100": [4.94, 8.05, 1.75], "Ti101": [3.2, 6.8, 3.87], "Ti102": [0.03, 10.91, 0.3], "Ti103": [1.11, 5.52, 10.19], "Ti104": [10.31, 8.51, 1.99], "Ti105": [5.98, 5.17, 5.72], "Cl106": [1.66, 0.21, 1.98]}}, "gap_in_hse06_ev": 4.97, "gap_in_r2scan_ev": 3.64, "levels": [{"charges": "+1/0", "above_valence_edge_in_hse06_ev": 1.75, "below_conduction_edge_in_hse06_ev": 3.21, "above_valence_edge_in_r2scan_ev": 0.93, "notes_on_hse06": ["Here the spin changes on the atoms beside the Cl, and hardly on the Cl itself."]}, {"charges": "0/−1", "above_valence_edge_in_hse06_ev": 1.3, "below_conduction_edge_in_hse06_ev": 3.67, "above_valence_edge_in_r2scan_ev": 0.65, "notes_on_hse06": ["Here the spin changes on the atoms beside the Cl, and hardly on the Cl itself."]}, {"charges": "+1/−1", "above_valence_edge_in_hse06_ev": 1.52, "below_conduction_edge_in_hse06_ev": 3.44, "above_valence_edge_in_r2scan_ev": 0.79}], "vertical_levels": [{"from_charge": "0", "to_charge": "−1", "above_valence_edge_in_hse06_ev": 3.16, "below_conduction_edge_in_hse06_ev": 1.81}], "u_by_charge_in_hse06_ev": {"0": -0.46}, "states_in_hse06": [{"charge": "+1", "unpaired_electrons": 0, "carriers": "on or beside the defect", "lowest_of_the_charges_tried_at_fermi_levels": "below 1.52 eV", "formation_energy_in_hse06_ev": -1.27, "formation_energy_in_r2scan_ev": -0.8, "correction_included_in_hse06_ev": 0.23, "bonds_of_the_added_Cl": "O at 1.64, Sr at 3.22, Sr at 3.31, Sr at 3.32, Sr at 3.40 Å", "new_bonds_between_anions": ["O33–Cl106 at 1.64 Å"], "other_minima": [{"uncorrected_energy_over_this_in_hse06_ev": 1.15, "unpaired_electrons": 2, "carriers": "some trapped elsewhere in the film"}], "unpaired_electrons_tried_in_either_method": [0, 2], "starts": {"HSE06": 2, "r²SCAN": 24}, "largest_force_ev_per_angstrom": 0.01, "relaxed_positions_of_atoms_that_moved_over_0.15_angstrom": {"O1": [4.66, 10.72, 6.2], "O4": [7.78, 3.06, 10.98], "O5": [8.54, 11.39, 3.37], "O7": [0.45, 8.03, 2.2], "O10": [5.61, 9.85, 1.96], "O11": [1.83, 10.89, 7.15], "O12": [8.69, 8.63, 2.97], "O13": [4.03, 3.59, 1.84], "O14": [5.86, 6.89, 1.7], "O15": [3.94, 10.34, 9.06], "O16": [1.73, 8.11, 4.59], "O17": [1.45, 9.96, 0.04], "O19": [4.04, 8.52, 11.84], "O21": [8.45, 1.21, 8.6], "O23": [1.94, 2.37, 3.41], "O27": [6.68, 8.77, 8.1], "O30": [11.03, 1.84, 9.26], "O32": [3.47, 1.32, 10.64], "O33": [2.46, 9.81, 2.55], "O34": [6.44, 4.04, 4.28], "O35": [11.32, 10.99, 10.23], "O36": [10.61, 11.45, 7.38], "O37": [2.96, 7.14, 2.13], "O39": [9.94, 9.43, 0.41], "O40": [3.37, 8.29, 7.19], "O41": [9.63, 6.79, 1.24], "O43": [6.81, 9.32, 10.8], "O44": [8.86, 10.34, 9.02], "O48": [1.56, 6.83, 8.82], "O49": [0.21, 8.6, 7.18], "O51": [1.02, 11.0, 4.68], "O52": [1.13, 2.59, 6.63], "O53": [10.57, 9.46, 5.08], "O54": [0.12, 0.81, 0.54], "O56": [11.14, 10.36, 2.54], "O57": [7.5, 9.81, 5.36], "O58": [5.07, 1.64, 3.63], "O59": [4.45, 8.21, 3.84], "O61": [2.31, 5.12, 3.59], "Sr64": [5.89, 11.2, 4.03], "Sr66": [11.06, 0.91, 3.39], "Sr67": [7.78, 6.28, 3.08], "Sr68": [4.16, 5.5, 0.44], "Sr69": [1.74, 0.51, 9.11], "Sr73": [6.3, 2.68, 1.76], "Sr76": [4.79, 7.96, 9.45], "Sr77": [6.85, 11.31, 7.51], "Sr79": [8.49, 5.65, 11.01], "Sr80": [11.23, 8.52, 9.94], "Sr81": [4.83, 10.97, 11.34], "Sr84": [10.27, 2.71, 11.57], "Ti86": [1.69, 7.41, 7.11], "Ti88": [3.27, 3.54, 3.5], "Ti91": [7.85, 8.9, 9.44], "Ti92": [11.63, 3.24, 8.21], "Ti93": [0.7, 9.48, 3.62], "Ti94": [11.61, 10.3, 6.6], "Ti95": [3.48, 10.12, 7.39], "Ti97": [5.71, 2.54, 5.09], "Ti98": [8.87, 9.93, 4.28], "Ti99": [2.02, 8.35, 0.81], "Ti100": [4.8, 8.26, 1.99], "Ti101": [3.06, 6.95, 4.02], "Ti102": [-0.11, 10.85, 0.24], "Ti104": [10.13, 8.32, 1.83], "Cl106": [2.97, -0.39, 2.41]}}, {"charge": "0", "unpaired_electrons": 1, "carriers": "on or beside the defect", "formation_energy_in_hse06_ev": 0.48, "formation_energy_in_r2scan_ev": 0.13, "bonds_of_the_added_Cl": "Sr at 2.77, Sr at 2.79, Sr at 2.98, Sr at 3.37 Å", "atoms_with_most_spin": [{"atom": "O58", "spin": 0.66, "from_the_added_atom_angstrom": 2.9, "bonds": "Ti at 1.88, Sr at 2.45, Sr at 2.49 Å"}, {"atom": "O28", "spin": 0.36, "from_the_added_atom_angstrom": 5.1, "bonds": "Ti at 1.78, Sr at 2.39, Sr at 2.46 Å"}], "other_minima": [{"uncorrected_energy_over_this_in_hse06_ev": 0.23, "unpaired_electrons": 1}], "unpaired_electrons_tried_in_either_method": [1], "starts": {"HSE06": 3, "r²SCAN": 20}, "largest_force_ev_per_angstrom": 0.021, "relaxed_positions_of_atoms_that_moved_over_0.15_angstrom": {"O5": [8.59, 11.51, 3.1], "O7": [0.55, 7.95, 2.28], "O11": [1.8, 10.85, 7.22], "O13": [4.02, 3.59, 1.97], "O23": [1.74, 2.51, 3.55], "O28": [6.93, 1.34, 5.85], "O33": [2.64, 9.56, 2.38], "O34": [6.51, 4.0, 4.37], "O45": [3.93, 2.96, 5.08], "O53": [9.98, 10.34, 5.45], "O58": [5.74, 1.24, 3.88], "O61": [2.21, 5.19, 3.65], "Sr64": [5.11, 10.64, 3.76], "Sr72": [0.3, 4.25, 4.99], "Sr73": [6.29, 2.51, 1.81], "Ti88": [3.12, 3.61, 3.53], "Ti97": [5.8, 2.56, 5.22], "Cl106": [3.56, 0.56, 2.14]}}, {"charge": "−1", "unpaired_electrons": 0, "lowest_of_the_charges_tried_at_fermi_levels": "above 1.52 eV", "formation_energy_in_hse06_ev": 1.78, "formation_energy_in_r2scan_ev": 0.78, "correction_included_in_hse06_ev": -0.04, "bonds_of_the_added_Cl": "Sr at 2.75, Sr at 2.83, Sr at 2.98 Å", "unpaired_electrons_tried_in_either_method": [0, 2], "starts": {"HSE06": 2, "r²SCAN": 14}, "largest_force_ev_per_angstrom": 0.02, "relaxed_positions_of_atoms_that_moved_over_0.15_angstrom": {"O5": [8.59, 11.45, 3.13], "O7": [0.5, 7.91, 2.31], "O11": [1.82, 10.85, 7.23], "O12": [8.85, 8.63, 3.17], "O13": [3.96, 3.58, 1.93], "O23": [1.76, 2.49, 3.6], "O28": [6.88, 1.38, 6.02], "O29": [1.36, 7.22, 11.39], "O33": [2.61, 9.45, 2.37], "O34": [6.6, 4.03, 4.31], "O45": [3.99, 2.95, 5.09], "O48": [1.37, 6.97, 8.8], "O49": [0.11, 8.62, 6.98], "O53": [10.0, 10.27, 5.47], "O57": [7.09, 9.96, 5.12], "O58": [5.72, 1.43, 3.61], "O61": [2.21, 5.15, 3.67], "O63": [10.03, 5.28, 3.83], "Sr64": [5.28, 10.85, 3.74], "Sr68": [4.15, 5.34, 0.28], "Sr70": [3.33, 4.23, 7.17], "Sr72": [0.3, 4.22, 5.0], "Sr73": [6.26, 2.62, 1.69], "Ti88": [3.15, 3.58, 3.55], "Ti93": [1.23, 9.41, 3.38], "Ti97": [5.89, 2.43, 5.03], "Ti98": [8.63, 10.13, 4.28], "Cl106": [3.3, 0.38, 2.13]}}]}